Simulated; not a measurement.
{"material": "7 layers of WS₂, stacked as AbA BcB CaC AbA BcB CaC AbA", "series": ["7 layers of WS₂: the stacking changes", "WS₂ in rhombohedral (ABC) stacking: the number of layers changes"], "method": "Plane-wave PAW DFT in VASP, with static nuclei and a dipole correction, for a free-standing stack. It's relaxed in r²SCAN+rVV10 at 380 eV and 12×12 k-points, and again in each of rev-vdW-DF2, optB86b-vdW and LDA, on that method's own lattice. The lattice is the lone layer's. HSE06-D3(BJ) gives single points on the r²SCAN+rVV10 structures, at 350 eV and 6×6 k-points. Levels are generalised Kohn–Sham ones, on the mesh and the lines of symmetry, or for HSE06 on its mesh and at the main method's edges and valleys. Spin–orbit coupling is left out unless it's named, and starts with spin were tried in r²SCAN+rVV10. Each layer's type of structure is assumed, and it may never have been made in that form. The stacking is chosen, and keeps its threefold symmetry. It needn't be the lowest. The FFT grids are set by hand, so that compared runs share them, and VASP warns wherever one is under its accurate size.", "definitions": "A stacking's letters are its planes' sites from the bottom, with capitals for the anions and a space between layers. Two layers are parallel if the sites run the same way from the first plane of each to its second. The binding energy is against the layers alone on the same lattice, per area of one interface, and a spacing is between the facing planes of atoms. The potential's step is the electrostatic potential in the vacuum above less that below, and so is positive where the dipole points up. An electron's vacuum level is that much higher below than above. The polarisation is the dipole per area, which is ε₀ times the step. The moved electrons are those that cross the middle of a gap as the layers are put together.", "known_errors": ["Against measurements, r²SCAN+rVV10's mean absolute error, as a share of their mean, is 16% for the steps of BN's and four dichalcogenides' parallel stacks of 2 to 6 layers (chiefly Wang et al., arXiv:2108.07659, and Cao et al., arXiv:2407.20303; 14 values, mostly too low; 18% in changes between like cases, with 13 of 16 the right way; mark met); 0.3% for hexagonal layers' lattice constants, against their bulk crystals' (11 values, mostly too high; 2.2% in changes between like cases, with 53 of 53 the right way; mark met); 1.6% for the distances between layers' middles, against their bulk crystals' (13 values, mostly too high; 3.4% in changes between like cases, with 67 of 67 the right way; mark met). The marks are our own, and were set beforehand.", "r²SCAN+rVV10's steps are 10% off measured ones in bilayers and 20% in thicker stacks, for BN and dichalcogenides. It puts MoS₂'s above those of WS₂, MoSe₂ and WSe₂, where the one study of all four puts it lowest.", "The LDA has no long-range dispersion. Its binding energies in an early sample of bilayers differ from r²SCAN+rVV10's by 34% (144 cases, mostly below, and 50% at worst).", "Band edges and gaps weren't checked against measurements. These methods' gaps, HSE06's included, are usually under a free layer's quasiparticle gap."], "layers": [{"layer": "WS₂", "structure": "trigonal prismatic (H)", "r²SCAN+rVV10": {"own_lattice_constant_A": 3.173, "strain_percent": 0.0, "size_of_its_own_step_V": 0.0}}], "each_layer_against_the_one_below": ["parallel", "parallel", "parallel", "parallel", "parallel", "parallel"], "lattice_constant_A": {"r²SCAN+rVV10": 3.173, "rev-vdW-DF2": 3.17, "optB86b-vdW": 3.168, "LDA": 3.131}, "binding_energy_meV_per_A2": {"r²SCAN+rVV10": 22.43, "LDA": 12.1}, "spacings_from_the_bottom_A": {"r²SCAN+rVV10": [3.132, 3.119, 3.117, 3.117, 3.12, 3.132], "rev-vdW-DF2": [3.051, 3.051, 3.051, 3.051, 3.051, 3.051], "optB86b-vdW": [3.068, 3.066, 3.065, 3.065, 3.066, 3.068], "LDA": [2.932, 2.94, 2.943, 2.943, 2.94, 2.933]}, "potential's_step_mV": {"r²SCAN+rVV10": -328.3, "rev-vdW-DF2": -366.3, "optB86b-vdW": -345.4, "LDA": -475.1, "HSE06-D3(BJ)": -294.8}, "methods_agree_on_its_sign": "yes", "polarisation_pC_per_m": {"r²SCAN+rVV10": -2.907, "rev-vdW-DF2": -3.243, "optB86b-vdW": -3.058, "LDA": -4.207, "HSE06-D3(BJ)": -2.61}, "rise_of_the_mean_potential_at_the_atoms_from_each_layer_to_the_next_mV": {"r²SCAN+rVV10": [-46.2, -54.7, -55.4, -55.4, -55.4, -60.5], "rev-vdW-DF2": [-52.3, -61.0, -61.1, -61.0, -61.1, -68.8], "rev-vdW-DF2 with spin–orbit coupling": [-51.8, -60.6, -60.7, -60.7, -60.8, -68.5], "optB86b-vdW": [-49.6, -57.5, -57.7, -57.7, -57.7, -64.2], "LDA": [-67.3, -79.1, -78.5, -78.4, -78.6, -91.6], "HSE06": [-41.5, -49.2, -49.8, -49.8, -49.7, -54.3]}, "electrons_moved_up_across_each_gap_1e12_per_cm2": {"r²SCAN+rVV10": [1.64, 1.69, 1.7, 1.7, 1.69, 1.75]}, "gap_eV": {"r²SCAN+rVV10": 1.091, "rev-vdW-DF2": 0.912, "rev-vdW-DF2 with spin–orbit coupling": 0.782, "optB86b-vdW": 0.953, "LDA": 0.732, "HSE06": 1.507}, "valence_and_conduction_edges_against_the_vacuum_above_eV": {"r²SCAN+rVV10": [-5.407, -4.316], "rev-vdW-DF2": [-5.454, -4.541], "rev-vdW-DF2 with spin–orbit coupling": [-5.447, -4.666], "optB86b-vdW": [-5.418, -4.465], "LDA": [-5.395, -4.663], "HSE06": [-5.603, -4.096]}, "their_places": {"r²SCAN+rVV10": ["Γ, with 0%, 0%, 2%, 12%, 31%, 40% and 14% on the layers from the bottom", "K, with 100%, 0%, 0%, 0%, 0%, 0% and 0% on the layers from the bottom"], "rev-vdW-DF2 with spin–orbit coupling": ["Γ, with 0%, 0%, 2%, 9%, 29%, 44% and 16% on the layers from the bottom", "0.53 of the way from Γ to K, with 32%, 38%, 21%, 7%, 2%, 0% and 0% on the layers from the bottom"], "HSE06": ["Γ, with 0%, 1%, 4%, 14%, 32%, 37% and 12% on the layers from the bottom", "K, with 100%, 0%, 0%, 0%, 0%, 0% and 0% on the layers from the bottom"]}, "r²SCAN+rVV10_structure": {"cell_A": [[2.7482, -1.5867, 0.0], [2.7482, 1.5867, 0.0], [0.0, 0.0, 56.0]], "fractional_positions": {"S": "0.0000 0.0000 0.1371; 0.0000 0.0000 0.1930; 0.3333 0.3333 0.2489; 0.3333 0.3333 0.3048; 0.6667 0.6667 0.3605; 0.6667 0.6667 0.4164; 0.0000 0.0000 0.4721; 0.0000 0.0000 0.5279; 0.3333 0.3333 0.5836; 0.3333 0.3333 0.6395; 0.6667 0.6667 0.6952; 0.6667 0.6667 0.7511; 0.0000 0.0000 0.8070; 0.0000 0.0000 0.8629", "W": "0.3333 0.3333 0.1651; 0.6667 0.6667 0.2769; 0.0000 0.0000 0.3885; 0.3333 0.3333 0.5000; 0.6667 0.6667 0.6115; 0.0000 0.0000 0.7231; 0.3333 0.3333 0.8349"}}, "run_times": ["r²SCAN+rVV10 relaxation in VASP, 3 runs (3 atoms): 62 to 120 s each on 8 vCPUs (AMD EPYC).", "r²SCAN+rVV10 relaxation in VASP (21 atoms): 1,316 s on 32 vCPUs (AMD EPYC).", "r²SCAN+rVV10 single point and bands in VASP (21 atoms): 521 s on 32 vCPUs (Intel Xeon).", "rev-vdW-DF2 relaxation in VASP, 2 runs (3 atoms): 76 to 80 s each on 8 vCPUs (AMD EPYC, Intel Xeon).", "rev-vdW-DF2 relaxation in VASP (21 atoms): 173 s on 32 vCPUs (AMD EPYC).", "rev-vdW-DF2 single point and bands in VASP (21 atoms): 264 s on 32 vCPUs (AMD EPYC).", "rev-vdW-DF2 single point and bands with spin–orbit coupling in VASP (21 atoms): 2,338 s on 32 vCPUs (AMD EPYC).", "optB86b-vdW relaxation in VASP, 2 runs (3 atoms): 81 to 104 s each on 8 vCPUs (AMD EPYC, Intel Xeon).", "optB86b-vdW relaxation in VASP (21 atoms): 602 s on 32 vCPUs (Intel Xeon).", "optB86b-vdW single point and bands in VASP (21 atoms): 434 s on 32 vCPUs (Intel Xeon).", "LDA relaxation in VASP, 2 runs (3 atoms): 35 to 39 s each on 8 vCPUs (AMD EPYC, Intel Xeon).", "LDA relaxation in VASP (21 atoms): 498 s on 32 vCPUs (AMD EPYC).", "LDA single point and bands in VASP (21 atoms): 275 s on 32 vCPUs (AMD EPYC).", "r²SCAN+rVV10 single points with spin in VASP (21 atoms): 1,011 s on 32 vCPUs (Intel Xeon).", "r²SCAN+rVV10 single points of the layers, together and alone, in VASP (21 atoms): 639 s on 32 vCPUs (AMD EPYC).", "HSE06-D3(BJ) single point in VASP (21 atoms): 2,962 s on 32 vCPUs (AMD EPYC)."]}